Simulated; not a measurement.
{"formula": "CsCuNpS3", "space_group": "Cmcm", "property": "orbital make-up of the electronic states", "method": {"name": "r²SCAN+rVV10, with Löwdin's projections of the states", "program": "our DFT code", "known_error": "In our tests on 61 crystals, our DFT code and VASP agreed within 0.05 eV on a centre and 1 point on a share nine times in ten, but another choice of orbitals often changes a share by 10 to 60% of itself, and typically moves a centre by 0.1 eV, or by 0.3 for an early metal's d and 0.7 for a metal's p."}, "notes": ["Our DFT code projects the states on free atoms' orbitals, made orthogonal by Löwdin's method, and our own script averages over energy, so counts and shares are approximate.", "A shell's centre is the mean energy of the middle 80% of its filled states, over all its element's atoms, and its marks are the means around their 10% and 90% points. Its count includes its share of the bonds, so a formally empty shell has one too.", "Energies are from the valence-band top, and states are counted down to −12 eV, or −17 for Cs 5p, Np 6d and S 3p. A shell may have gaps between its marks, so its centre is a mean and needn't be a level. Weight in a distant band can pull a mark far out, and the centre too.", "In reality the 5f states of Np are much changed by spin–orbit coupling and by correlation, which are left out, so their figures are only a rough guide.", "The shares of the highest filled and the lowest empty state are means over any states that are degenerate with them. Those within 0.3 eV can differ, since a flatter band nearby can outweigh that state.", "The rest of the states lies in shells that aren't named, such as most elements' outer s, or in no orbital, as between the atoms. Most metals' empty p shells aren't projected on, so their neighbours' counts and shares take in part of that weight.", "The empty d shell of Cs isn't projected on, so the other atoms' shares take in part of that weight.", "The d shell of Np is wide enough to take in part of the neighbours' states, so its weight in the filled states can be too high.", "These states are calculated without spin–orbit coupling, which would split Cs 5p.", "The remaining notes are on the crystal's structure and ground state.", "A partly filled 5f shell has several states in r²SCAN, and a calculation can end in one that is up to 0.1 eV per atom above the lowest, with another gap and another ranking of the magnetic orders.", "The ground state's moments on neptunium are the spins alone, without the orbital moments that spin–orbit coupling brings. The real moments on neptunium, and their order, may be quite different, or they may vanish.", "r²SCAN puts the filled 5f levels of neptunium too high and the empty ones too low, so the real gap may be much wider than r²SCAN's.", "r²SCAN+rVV10 can choose the wrong magnetic order, or give one to a crystal that really has none."], "caution": "The crystal's structure or ground state is in some doubt; see the notes after the results.", "structure": {"cell": {"a": 3.984, "b": 15.132, "c": 10.293}, "sites": [["Cs", "4c", 0, 0.2602, 0.25], ["Cu", "4c", 0, 0.5354, 0.25], ["Np", "4a", 0, 0, 0], ["S", "4c", 0, 0.9489, 0.25], ["S", "8f", 0, 0.3856, 0.5598]], "relaxed_in": "r²SCAN+rVV10", "starting_structure": "a measured one from the Crystallography Open Database"}, "values": {"filled_shells": {"Cs 5p": {"electrons_per_atom": 6.0, "centre_eV": -8.22, "lower_mark_eV": -8.6, "upper_mark_eV": -7.7}, "Cu 3d": {"electrons_per_atom": 9.7, "centre_eV": -1.98, "lower_mark_eV": -3.5, "upper_mark_eV": -0.7}, "Np 6d": {"electrons_per_atom": 2.4, "centre_eV": null, "lower_mark_eV": null, "upper_mark_eV": -1.3}, "Np 5f": {"electrons_per_atom": 4.0, "centre_eV": -0.78, "lower_mark_eV": -2.3, "upper_mark_eV": -0.2}, "S 3p": {"electrons_per_atom": 4.7, "centre_eV": -2.71, "lower_mark_eV": -4.3, "upper_mark_eV": -0.8}}, "shares_within_0.3_eV_of_the_valence_band_top_percent": {"Np 5f": 52, "S 3p": 28, "Cu 3d": 15, "Np 6d": 2, "the rest": 3}, "shares_within_0.3_eV_of_the_conduction_band_bottom_percent": {"Np 5f": 83, "S 3p": 8, "Np 6d": 3, "Cu 3d": 2, "the rest": 4}, "shares_of_the_highest_filled_state_percent": {"Np 5f": 55, "S 3p": 29, "Cu 3d": 15, "the rest": 2}, "shares_of_the_lowest_empty_state_percent": {"Np 5f": 83, "S 3p": 7, "the rest": 9}, "other_spins_edge_below_the_valence_band_top_eV": 0.25, "other_spins_edge_above_the_conduction_band_bottom_eV": 0.65, "top_and_bottom_have_opposite_spins": false}, "ground_state": {"method": "r²SCAN+rVV10", "program": "our DFT code", "energy_above_hull_meV_per_atom": 0, "magnetic_order": "ferromagnetic", "kind_of_order_is_decided_in_this_method": false}, "notes_on_the_results": {"notes": ["Part of Np 6d lies far down, among the s bands, which pull its lower mark down to −12.5 eV, and can pull its centre too, which comes out at −4.57 eV, so neither is given as a value.", "The highest energy at which Cs 5p holds most of the states is −7.78 eV, and the next band begins 2.35 eV above that.", "The remaining notes are on the crystal's structure and ground state.", "The magnetic order is undecided, since the states that were compared may fill their orbitals differently."]}, "run_times": {"this_property": ["Our DFT code, r²SCAN+rVV10 single point with density of states (12 atoms, 192 k-points, 1,350-point k-mesh for the density of states, spin-polarised): 4.1 min on 16 vCPUs (AMD EPYC)."]}}